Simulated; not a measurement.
{"formula": "TiRuO4", "space_group": "Cmmm", "property": "magnetic moments under pressure", "method": {"name": "r²SCAN, from cells of slightly less and more volume with the shape and atoms relaxed, at 0 K", "program": "dft", "known_error": "In our tests of r²SCAN on three strongly magnetic metals, the net moment's fall with pressure was within 12% of the measured one in two of them, but three times too small in YFe₂, and in 29 crystals whose d ln m/d ln V was 1 or more, another meta-GGA found no magnetic order in half, and typically differed by a factor of two in the rest."}, "notes": ["The remaining notes are on the crystal's structure and ground state.", "Without a U, r²SCAN can turn an insulating oxide or halide with moments into a metal.", "r²SCAN can give a metal moments that are too large, or that the real one lacks, and can choose the wrong order."], "caution": "The crystal's structure or ground state is in some doubt; see the notes after the results.", "structure": {"cell": {"a": 6.427, "b": 6.457, "c": 3.051}, "sites": [["Ti", "2a", 0, 0, 0], ["Ru", "2c", 0.5, 0, 0.5], ["O", "4h", 0.1941, 0, 0.5], ["O", "4i", 0, 0.3041, 0]], "relaxed_in": "r²SCAN", "starting_structure": "a calculated one from the Alexandria database"}, "values": {"log_moment_slope_with_log_volume": 0.28, "hydrostatic_bulk_modulus_GPa": 249}, "ground_state": {"method": "r²SCAN", "program": "dft", "energy_above_hull_meV_per_atom": 62, "magnetic_order": "antiferromagnetic"}, "notes_on_the_results": {"notes": ["With 2% less and more volume (steps of 0.02 in ln V), and the shape and atoms relaxed, in the same magnetic order, the pressure changes by +5.22 and −4.75 GPa, which is a bulk modulus of 249 GPa. Each 1% of volume changes a by 0.39%, b by 0.42% and c by 0.20%.", "The integral of the spin density's size, which is 0.28 μB per atom, changes by −0.59% when squeezed and by +0.55% when stretched, so d ln m/d ln V is 0.28.", "The remaining notes are on the crystal's structure and ground state.", "Against the structure on which the magnetic orders were first compared, the lowest one's relaxation strains the crystal by up to 3.0%.", "The ground state leaves out spin–orbit coupling, which is strong on Ru, and can change or remove the moments, and with them the order and any gap."]}, "run_times": {"this_property": ["r²SCAN relaxation in a fixed cell, 6 runs (12 atoms, 720 k-points, spin-polarised): from 15 s (2 steps) to 34 s (1 step) on 16 vCPUs, summing to 2.5 min."]}}